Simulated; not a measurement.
{"formula": "La5As4N", "space_group": "I4", "property": "Bader charges", "method": {"name": "r²SCAN+rVV10, with Bader's analysis of the density", "program": "our DFT code", "known_error": "In our tests on over 100 crystals, our DFT code's and VASP's mean charges of an element differed by 0.01 e in the median, and by about 0.3 e at most, in perchlorates, where our DFT code's match a calculation with all the electrons."}, "notes": ["A Bader charge is not an oxidation state: in a salt it's usually smaller, and in an alloy it also counts how the atoms share the space.", "Our own script averages the atoms' charges, and gives any maximum of the density on a bond between two like atoms of a non-metal or metalloid to those atoms."], "caution": "The crystal's structure or ground state is in some doubt; see the notes after the results.", "structure": {"cell": {"a": 9.461, "c": 6.138}, "sites": [["La", "2a", 0, 0, 0], ["La", "8c", 0.0923, 0.2788, 0.4454], ["As", "8c", 0.0946, 0.3019, 0.9398], ["N", "2a", 0, 0, 0.3797]], "relaxed_in": "r²SCAN+rVV10", "starting_structure": "a calculated one from the Alexandria database"}, "values": {"mean_charges_e": {"La": 1.68, "As": -1.66, "N": -1.78}, "mean_basin_volumes_Å3": {"La": 22.9, "As": 34.7, "N": 21.6}}, "ground_state": {"method": "r²SCAN+rVV10", "program": "our DFT code", "energy_above_hull_meV_per_atom": 102, "magnetic_order": "none"}, "notes_on_the_results": {"notes": ["The remaining notes are on the crystal's structure and ground state.", "In r²SCAN+rVV10, a gap as narrow as this crystal's is often half the real one, or less."]}, "run_times": {"this_property": ["Our DFT code, r²SCAN+rVV10 single point with Bader charges (10 atoms, 160 k-points): 70 s on 4 vCPUs (Intel Xeon)."]}}